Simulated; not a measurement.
{"series": "N atoms through sheets with a divacancy", "what_changes": "the sheet", "about": "These values are gathered from the members' own records, and the series may have further members that aren't given here. A pair of members is compared in the methods that have both. The methods disagree on it if two put it in opposite orders, each by more than any stated margin, and it's otherwise too close to tell if one is within that margin. Signs are counted likewise. A percentage is null where the mean size is within the margin. Agreement between methods doesn't show that they're right.", "quantities": [{"quantity": "the barrier for one neutral atom to pass through, from where it lands on the upper face (0 where it falls into the opening; a low one can hide a deep trap, as it leaves out the energy to get away), in eV", "methods_and_checks": ["Plane-wave PAW DFT in VASP 6.6.1, on a neutral, free-standing sheet. r²SCAN+rVV10 (in TaS₂ and NbS₂, rev-vdW-DF2) relaxed the minima and paths, which the learned potential PET-MAD-S 1.6 proposed, and the other functionals are single points at its structures. Energies are static, with no zero-point terms. This kind missed its only measured barrier: r²SCAN+rVV10 gives 4.2 eV for H through flat graphene, four times the 1.0 eV that one lab infers for it (Sun et al., arXiv:1912.09220), perhaps of another process. H's binding to graphene is within 3% of a value inferred from its lifetime on graphite, and Si's bond in graphene's vacancy within 4% of its imaged length. Six of seven observed sites or moments are right. The exception is H on h-BN, which is seen on B in a thin film, and here rests unbonded. Nothing is checked for the chalcogenides, or for a barrier at a defect. The search can miss a lower path or minimum. Two random cases that were searched again, harder and from another seed, gave the same within 1 meV, which is too few to say how often. The cell's size is still untested for atoms. The other functionals are at the main one's lattice constant, so part of their spread is strain. In graphene and h-BN, RPBE gains about 0.8 eV for each Å by which the sheet's bonds lengthen in all, which can be most of a low barrier, and rev-vdW-DF2 a third of that. "], "members": [{"member": "graphene", "note": "From above the atom relaxes as far as it does from below, so no barrier was found on the way in. What holds it back is the depth of its minimum. Another drop stopped further out, at a height of 2.6 Å and 7.0 eV higher in r²SCAN+rVV10, and the hop in from there wasn't climbed. In r²SCAN+rVV10 the opening holds the atom 6.7 eV more tightly than the perfect sheet's face does, so getting away costs more than passing.", "r²SCAN+rVV10": 0.0}, {"member": "monolayer h-BN", "note": "In r²SCAN+rVV10 no hump of the path rises 0.02 eV over its highest minimum, so that minimum is given as its top. In r²SCAN+rVV10 the top lies 6.8 eV under the free atom, so the barrier and any rate are only those of moving between two bound sites, and not of getting free. In r²SCAN+rVV10 the opening holds the atom 6.6 eV more tightly than the perfect sheet's face does, so getting away costs more than passing. The guest is one of the sheet's own elements, so it can fill an empty site, or change places with one of the sheet's atoms. Only its own passage was searched, and such an exchange may be far easier, so no rate is given.", "r²SCAN+rVV10": 0.0, "HSE06+D3(BJ)": 0.0, "rev-vdW-DF2": 0.0, "RPBE+D3(0)": 0.0}]}, {"quantity": "the atom's binding energy in the deepest minimum that was found at the opening with the sheet's atoms in their places, from the free atom (positive where it binds), in eV", "methods_and_checks": ["Plane-wave PAW DFT in VASP 6.6.1, on a neutral, free-standing sheet. r²SCAN+rVV10 (in TaS₂ and NbS₂, rev-vdW-DF2) relaxed the minima and paths, which the learned potential PET-MAD-S 1.6 proposed, and the other functionals are single points at its structures. Energies are static, with no zero-point terms. This kind missed its only measured barrier: r²SCAN+rVV10 gives 4.2 eV for H through flat graphene, four times the 1.0 eV that one lab infers for it (Sun et al., arXiv:1912.09220), perhaps of another process. H's binding to graphene is within 3% of a value inferred from its lifetime on graphite, and Si's bond in graphene's vacancy within 4% of its imaged length. Six of seven observed sites or moments are right. The exception is H on h-BN, which is seen on B in a thin film, and here rests unbonded. Nothing is checked for the chalcogenides, or for a barrier at a defect. The search can miss a lower path or minimum. Two random cases that were searched again, harder and from another seed, gave the same within 1 meV, which is too few to say how often. The cell's size is still untested for atoms. The other functionals are at the main one's lattice constant, so part of their spread is strain. In graphene and h-BN, RPBE gains about 0.8 eV for each Å by which the sheet's bonds lengthen in all, which can be most of a low barrier, and rev-vdW-DF2 a third of that. "], "members": [{"member": "graphene", "r²SCAN+rVV10": 7.19, "HSE06+D3(BJ)": 7.41, "rev-vdW-DF2": 7.23, "RPBE+D3(0)": 6.71}, {"member": "monolayer h-BN", "r²SCAN+rVV10": 6.8, "HSE06+D3(BJ)": 6.77, "rev-vdW-DF2": 6.29, "RPBE+D3(0)": 5.95}], "agreement": {"margin": 0.1, "all methods": {"on_each_member's_sign": {"agree": 2, "disagree": 0}, "on_each_pair's_order": {"agree": 1, "disagree": 0}}, "HSE06+D3(BJ) against r²SCAN+rVV10": {"on_each_member's_sign": {"agree": 2, "disagree": 0}, "on_each_pair's_order": {"agree": 1, "disagree": 0}, "mean_difference": 0.095, "mean_absolute_difference_as_percent_of_the_mean_size": 1.8, "mean_absolute_difference_in_changes_between_members_as_percent_of_their_mean_size": 64.1}, "rev-vdW-DF2 against r²SCAN+rVV10": {"on_each_member's_sign": {"agree": 2, "disagree": 0}, "on_each_pair's_order": {"agree": 1, "disagree": 0}, "mean_difference": -0.235, "mean_absolute_difference_as_percent_of_the_mean_size": 3.9, "mean_absolute_difference_in_changes_between_members_as_percent_of_their_mean_size": 141.0}, "RPBE+D3(0) against r²SCAN+rVV10": {"on_each_member's_sign": {"agree": 2, "disagree": 0}, "on_each_pair's_order": {"agree": 1, "disagree": 0}, "mean_difference": -0.665, "mean_absolute_difference_as_percent_of_the_mean_size": 9.5, "mean_absolute_difference_in_changes_between_members_as_percent_of_their_mean_size": 94.9}}}]}